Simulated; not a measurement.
{"formula": "KTlCd2Cl6", "space_group": "C2/c", "property": "orbital make-up of the electronic states", "method": {"name": "r²SCAN+rVV10, with Löwdin's projections of the states", "program": "our DFT code", "known_error": "In our tests on 61 crystals, our DFT code and VASP agreed within 0.05 eV on a centre and 1 point on a share nine times in ten, but another choice of orbitals often changes a share by 10 to 60% of itself, and typically moves a centre by 0.1 eV, or by 0.3 for an early metal's d and 0.7 for a metal's p."}, "notes": ["Our DFT code projects the states on free atoms' orbitals, made orthogonal by Löwdin's method, and our own script averages over energy, so counts and shares are approximate.", "A shell's centre is the mean energy of the middle 80% of its filled states, over all its element's atoms, and its marks are the means around their 10% and 90% points. Its count includes its share of the bonds, so a formally empty shell has one too.", "In our tests against measurement (in arXiv:1505.05245 and arXiv:2007.11150), r²SCAN put the d states of Zn and Cd 1.6 to 3.2 eV too high.", "Energies are from the valence-band top, and states are counted down to −17 eV. A shell may have gaps between its marks, so its centre is a mean and needn't be a level. Weight in a distant band can pull a mark far out, and the centre too.", "The shares of the highest filled and the lowest empty state are means over any states that are degenerate with them. Those within 0.3 eV can differ, since a flatter band nearby can outweigh that state.", "These states are calculated without spin–orbit coupling, which would split Tl 6p.", "The remaining notes are on the crystal's structure and ground state.", "Without spin–orbit coupling, the gap in r²SCAN+rVV10 of a halide of Tl or Pb is typically about 10% too narrow."], "caution": "Some of these results are doubtful; see the notes after them.", "values": {"filled_shells": {"K 3p": {"electrons_per_atom": 6.0, "centre_eV": -11.83, "lower_mark_eV": -11.9, "upper_mark_eV": -11.8}, "Tl 6s": {"electrons_per_atom": 1.9, "centre_eV": -2.99, "lower_mark_eV": -4.9, "upper_mark_eV": -0.2}, "Tl 6p": {"electrons_per_atom": 0.9, "centre_eV": null, "lower_mark_eV": null, "upper_mark_eV": -1.5}, "Cd 4d": {"electrons_per_atom": 10.0, "centre_eV": -7.25, "lower_mark_eV": -7.5, "upper_mark_eV": -6.8}, "Cl 3p": {"electrons_per_atom": 5.6, "centre_eV": -1.92, "lower_mark_eV": -3.7, "upper_mark_eV": -0.9}}, "shares_within_0.3_eV_of_the_valence_band_top_percent": {"Cl 3p": 70, "Tl 6s": 26, "Cd 4d": 1, "the rest": 2}, "shares_within_0.3_eV_of_the_conduction_band_bottom_percent": {"Tl 6p": 24, "Cl 3p": 16, "Tl 6s": 1, "the rest": 59}, "shares_of_the_highest_filled_state_percent": {"Cl 3p": 71, "Tl 6s": 26, "Cd 4d": 1, "the rest": 1}, "shares_of_the_lowest_empty_state_percent": {"Tl 6p": 20, "Cl 3p": 17, "the rest": 63}}, "structure": {"cell": {"a": 14.151, "b": 11.03, "c": 7.146, "beta": 97.45}, "sites": [["K", "4e", 0, 0.1645, 0.25], ["Tl", "4e", 0, 0.5298, 0.25], ["Cd", "8f", 0.2292, 0.1194, 0.6877], ["Cl", "8f", 0.1338, 0.3448, 0.0674], ["Cl", "8f", 0.1462, 0.314, 0.5635], ["Cl", "8f", 0.1367, 0.0263, -0.0422]], "relaxed_in": "r²SCAN+rVV10", "starting_structure": "a calculated one from the Alexandria database"}, "ground_state": {"method": "r²SCAN+rVV10", "program": "our DFT code", "energy_above_hull_meV_per_atom": 82, "magnetic_order": "none"}, "notes_on_the_results": {"notes": ["Part of Tl 6p lies far down, among the s bands, which pull its lower mark down to −14.3 eV, and can pull its centre too, which comes out at −5.29 eV, so neither is given as a value.", "The highest energy at which K 3p holds most of the states is −11.79 eV, and the next band begins 1.90 eV above that.", "The rest of the states lies in shells that aren't named, such as most elements' outer s, or in no orbital, as between the atoms. At the conduction-band bottom it is so large that the named shells are a poor description. Most metals' empty p shells aren't projected on, so their neighbours' counts and shares take in part of that weight.", "The remaining notes are on the crystal's structure and ground state.", "The crystal's relaxation moved far from the starting structure."]}, "run_times": {"this_property": ["Our DFT code, r²SCAN+rVV10 single point with density of states (20 atoms, 36 k-points, 392-point k-mesh for the density of states): 31 s on 16 vCPUs (AMD EPYC)."]}}